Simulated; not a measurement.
{"formula": "La2Pt4Ge3Bi", "space_group": "P-4m2", "property": "electric field gradients and quadrupole couplings", "method": {"name": "r²SCAN", "program": "dft", "known_error": "These runs use's own PAW data, which differ from the ground state's."}, "notes": ["Spin–orbit coupling is left out, which can move the gradients at and beside Pt and Bi. In our tests it moved some heavy elements' by next to nothing, and Bi's in Bi₂Se₃ by over half."], "structure": {"cell": {"a": 4.444, "c": 10.569}, "sites": [["La", "2g", 0, 0.5, 0.2336], ["Pt", "1a", 0, 0, 0], ["Pt", "1b", 0.5, 0.5, 0], ["Pt", "2g", 0, 0.5, 0.6497], ["Ge", "1c", 0.5, 0.5, 0.5], ["Ge", "2g", 0, 0.5, 0.8804], ["Bi", "1d", 0, 0, 0.5]], "relaxed_in": "r²SCAN", "starting_structure": "a calculated one from the Alexandria database"}, "values": {"sites": {"La": {"Vzz_1e21_V_per_m2": 6.16, "asymmetry": 0.29, "isotope": "139La", "quadrupole_coupling_size_MHz": 30.7, "highest_NQR_line_MHz": 6.52}, "Pt1": {"Vzz_1e21_V_per_m2": -1.34, "asymmetry": 0.0}, "Pt2": {"Vzz_1e21_V_per_m2": -1.12, "asymmetry": 0.0}, "Pt3": {"Vzz_1e21_V_per_m2": -8.86, "asymmetry": 0.1}, "Ge1": {"Vzz_1e21_V_per_m2": -7.03, "asymmetry": 0.0, "isotope": "73Ge", "quadrupole_coupling_size_MHz": 33.3, "highest_NQR_line_MHz": 5.55}, "Ge2": {"Vzz_1e21_V_per_m2": -2.24, "asymmetry": 0.15, "isotope": "73Ge", "quadrupole_coupling_size_MHz": 10.6, "highest_NQR_line_MHz": 1.76}, "Bi": {"Vzz_1e21_V_per_m2": -32.0, "asymmetry": 0.0, "Vzz_axis": "along c", "isotope": "209Bi", "quadrupole_coupling_size_MHz": 327, "highest_NQR_line_MHz": 54.4}}}, "ground_state": {"method": "r²SCAN", "program": "dft", "energy_above_hull_meV_per_atom": 91, "magnetic_order": "none"}, "notes_on_the_results": {"notes": ["The gradients are for atoms at rest. Vzz is the tensor's principal value of largest size. A coupling is the size of eQVzz/h, for the isotope's tabulated quadrupole moment Q (Stone, IAEA, INDC(NDS)-0833, 2021, and for Bi arXiv:2503.19488). A site's number counts its element's sites in the structure's order.", "By Löwdin's projections in the DFT code, Bi's p orbital along the axis of Vzz holds 1.19 electrons, and the two across it 1.01 each on average. These counts move charge from anions to cations, so they compare only between sites with like neighbours, and to about 0.03 electron. In our tests an imbalance of under 0.2 electron followed the gradient poorly.", "The gradient at Pt1, Pt2 and Pt3 is what is left of large parts that cancel.", "At La, Pt1, Pt2, Pt3, Ge1 and Ge2, a coarser mesh of k-points may change the gradient by up to a quarter, or by 0.04 × 10²¹ V/m² where it is small.", "We haven't compared a gradient at Pt1, Pt2 and Pt3 with measurement, so the known error doesn't cover it."]}, "run_times": {"this_property": ["r²SCAN single point with electric field gradients (10 atoms, 1,960 k-points): 3.1 min on 4 vCPUs (Intel Xeon).", "r²SCAN single point with electric field gradients on a coarser k-mesh as a check (10 atoms, 864 k-points): 1.9 min on 4 vCPUs (Intel Xeon).", "r²SCAN single point (10 atoms, 432 k-points): 35 s on 4 vCPUs (AMD EPYC).", "Together these used 22 vCPU-minutes."]}}